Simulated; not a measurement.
{"material": "amorphous In₄₁Sn₃₅Ga₂₄ oxide", "family": "amorphous oxide semiconductors", "design": {"base": "In", "second": "Ga", "second_percent": 24, "third": "Sn", "third_percent": 35, "fourth": null, "fourth_percent": 0}, "nominal_atomic_percent": {"Ga": 8.97, "In": 15.33, "O": 62.62, "Sn": 13.08}, "method": "One cell of this glass, which learned potentials quenched from the melt and DFT then relaxed. One cell's values scatter about the glass's. Springs kept the hot anions from pairing. So fast a quench leaves more disorder than a real glass has, and the composition may really crystallise or unmix. VASP then calculated the cells in r²SCAN+rVV10 at one k-point, without spin. A cell counts as relaxed if no force is over 0.15 eV/Å. A learned potential proposes how the ions follow a strain or a field, and directions in which it slides are pinned. That can leave one cell's modulus a fifth too high. The moduli are Voigt's averages, an upper bound. Neighbours are counted within 1.32 times the cation's usual distance to its three nearest anions, and their means are over the cations. The mean bond length averages each kind of bond's median. The formation energy is from the elements' crystals and molecules, whose runs had their own cutoff and k-meshes, with no correction. The electrons' responses are plain r²SCAN's. ε∞ is from our DFT code, by perturbation theory on a 3×3×3 mesh, with the cells as VASP had relaxed them. The ions' part of κ is VASP's, with Born charges from a finite field at one k-point. The spectrum is VASP's, of independent electrons on a 3×3×3 mesh, with the empty bands raised by HSE06's shift. Tauc's line is fitted where α is 30,000 to 200,000 per cm, and no gap is given where it ends well below the cells' lowest transitions. The index is at 633 nm, from our DFT code's ε∞, with that spectrum's dispersion.", "check_against_measurements": {"summary": "Against measurements on dense films and bulk glasses of oxides and oxynitrides, this method's mean error, and its root-mean-square error in a change, were: density 1% low and 5% (45 cases); Young's modulus 18% low and 21% (29 cases); index 1% high and 3% (34 cases); dielectric constant κ 3% low and 37% (76 cases); Tauc gap 13% low and 23% (31 cases, and 1 with no value). Over amorphous materials of all sorts, they were 1% high and 2% for 50 bond lengths, and 1% high and 13% for 53 coordination numbers. No formation energy or thermal conductivity was compared. Those cases had ε∞ from VASP's finite field at one k-point, so the index and κ with our DFT code's ε∞ haven't been compared with measurements.", "properties": {"density": {"bar": "met", "least_change_taken_as_resolved": "12%"}, "Young's modulus": {"bar": "missed, with an error in a change of 21% (23% among films), against a bar of 11% and 64% for predicting no change", "least_change_taken_as_resolved": "26%"}, "refractive index": {"bar": "missed, with an error in a change of 4.1% among films, against a bar of 3.5% and 19% for predicting no change", "least_change_taken_as_resolved": "7%"}, "dielectric constant κ": {"bar": "missed, with an error in a change of 37% (45% among films), against a bar of 15% and 90% for predicting no change", "least_change_taken_as_resolved": "57%"}, "mean bond length": {"bar": "missed, with an error in a change of 2.7% among films, against a bar of 2% and 22% for predicting no change", "least_change_taken_as_resolved": "4%"}, "mean coordination number": {"bar": "missed, with an error in a change of 13% (15% among films), against a bar of 10% and 69% for predicting no change", "least_change_taken_as_resolved": "17%"}}}, "atoms_in_the_cell": {"Ga": 9, "In": 15, "O": 62, "Sn": 13}, "density_g_per_cm3": 6.481, "youngs_modulus_gpa": 121.772, "mean_coordination": 5.459, "mean_bond_length_angstrom": 2.072, "formation_energy_ev_per_atom": -1.82, "static_dielectric_constant": 13.553, "refractive_index": 2.115, "bulk_modulus_gpa": 119.346, "shear_modulus_gpa": 45.781, "electronic_dielectric_constant": 4.246, "hse06_gap_between_levels_at_gamma_ev": 2.328, "failures": [], "structure_from_the_learned_potential": {"cubic_cell_side_angstrom": 10.792, "positions_angstrom": {"Ga": [[10.196, 5.628, 1.375], [5.781, 3.668, 4.374], [2.804, 0.759, 1.7], [6.094, 1.795, 1.645], [1.479, 1.189, 4.519], [3.563, 3.93, 1.632], [10.564, 10.561, 2.202], [2.482, 8.874, 5.034], [7.327, 4.467, 0.42]], "In": [[3.898, 5.919, 4.418], [9.777, 8.182, 10.639], [4.422, 7.705, 7.611], [0.614, 2.917, 0.24], [1.562, 5.703, 9.465], [8.375, 1.344, 5.472], [3.132, 0.074, 7.21], [5.036, 10.351, 10.404], [1.191, 10.685, 9.916], [3.768, 2.487, 9.702], [10.718, 9.648, 7.048], [1.764, 6.926, 2.32], [8.582, 0.435, 10.079], [6.578, 2.886, 8.107], [4.627, 6.589, 10.548]], "O": [[1.956, 4.636, 7.242], [7.921, 7.735, 3.814], [4.702, 4.505, 5.707], [4.24, 1.626, 6.097], [5.398, 1.183, 8.879], [8.702, 6.938, 9.443], [0.773, 8.031, 5.508], [7.887, 1.179, 8.165], [10.032, 5.837, 5.239], [4.227, 8.525, 0.46], [10.131, 0.858, 6.506], [3.049, 0.791, 3.612], [9.09, 8.475, 6.532], [3.063, 0.652, 10.447], [1.523, 2.648, 5.635], [3.124, 7.224, 6.034], [7.729, 4.057, 9.479], [8.387, 5.819, 1.274], [10.113, 9.819, 9.403], [4.045, 9.741, 5.615], [10.421, 4.687, 10.215], [7.362, 9.459, 9.126], [5.962, 9.852, 3.614], [4.422, 4.27, 3.2], [9.743, 3.729, 7.217], [5.918, 5.514, 0.994], [1.34, 10.33, 1.263], [6.709, 8.361, 1.605], [3.072, 5.721, 1.211], [6.833, 0.477, 0.54], [2.272, 3.878, 10.135], [7.085, 3.152, 6.015], [2.269, 2.545, 1.611], [0.111, 1.722, 9.283], [5.898, 6.875, 8.859], [0.161, 1.259, 3.255], [5.798, 1.993, 3.53], [5.13, 7.103, 3.315], [4.557, 0.077, 1.693], [0.569, 6.894, 0.366], [1.87, 5.741, 4.198], [9.19, 9.633, 1.2], [1.523, 10.453, 5.595], [0.176, 6.346, 7.949], [9.229, 3.037, 4.482], [6.26, 8.555, 6.743], [4.518, 9.706, 8.38], [6.605, 0.376, 5.841], [2.827, 8.528, 3.206], [9.881, 1.377, 0.887], [10.54, 3.927, 1.957], [4.661, 3.718, 8.27], [4.893, 2.905, 0.686], [9.799, 9.588, 3.716], [7.571, 3.057, 1.608], [7.123, 5.003, 4.029], [7.975, 5.753, 7.153], [8.199, 0.8, 3.295], [2.403, 1.942, 7.963], [10.513, 6.971, 2.743], [3.181, 6.853, 9.102], [1.678, 9.707, 8.161]], "Sn": [[6.384, 10.484, 7.69], [7.842, 9.617, 2.8], [1.147, 6.082, 6.11], [7.573, 7.678, 7.933], [3.388, 3.344, 6.692], [9.766, 7.748, 4.557], [8.504, 4.583, 5.555], [9.304, 2.433, 2.571], [6.904, 6.491, 2.562], [0.419, 2.346, 7.365], [9.318, 5.167, 8.619], [4.736, 8.855, 2.356], [4.915, 0.489, 4.576]]}}, "structure_relaxed_by_dft": {"cubic_cell_side_angstrom": 10.777, "positions_angstrom": {"Ga": [[10.186, 5.631, 1.39], [5.771, 3.66, 4.376], [2.81, 0.754, 1.698], [6.098, 1.783, 1.651], [1.486, 1.208, 4.511], [3.545, 3.932, 1.611], [10.548, 10.542, 2.206], [2.477, 8.87, 5.038], [7.302, 4.453, 0.412]], "In": [[3.873, 5.902, 4.394], [9.729, 8.163, 10.624], [4.409, 7.697, 7.585], [0.626, 2.905, 0.239], [1.554, 5.69, 9.444], [8.377, 1.327, 5.449], [3.139, 0.08, 7.22], [5.049, 10.323, 10.394], [1.202, 10.638, 9.92], [3.779, 2.48, 9.689], [10.702, 9.624, 7.052], [1.752, 6.957, 2.309], [8.581, 0.451, 10.048], [6.573, 2.877, 8.075], [4.603, 6.583, 10.526]], "O": [[1.934, 4.627, 7.252], [7.897, 7.728, 3.803], [4.69, 4.518, 5.708], [4.249, 1.642, 6.093], [5.394, 1.175, 8.859], [8.681, 6.913, 9.421], [0.758, 8.034, 5.508], [7.889, 1.174, 8.131], [10.01, 5.832, 5.223], [4.193, 8.515, 0.465], [10.129, 0.851, 6.494], [3.061, 0.782, 3.612], [9.062, 8.464, 6.532], [3.063, 0.647, 10.445], [1.531, 2.672, 5.627], [3.104, 7.207, 6.02], [7.726, 4.028, 9.457], [8.371, 5.815, 1.261], [10.098, 9.803, 9.397], [4.054, 9.727, 5.626], [10.427, 4.658, 10.176], [7.355, 9.44, 9.115], [5.952, 9.829, 3.623], [4.4, 4.246, 3.197], [9.732, 3.722, 7.193], [5.891, 5.504, 0.99], [1.351, 10.292, 1.279], [6.688, 8.356, 1.588], [3.065, 5.741, 1.226], [6.851, 0.469, 0.535], [2.31, 3.889, 10.169], [7.064, 3.143, 5.985], [2.259, 2.534, 1.632], [0.121, 1.708, 9.267], [5.882, 6.852, 8.843], [0.16, 1.265, 3.255], [5.792, 1.988, 3.528], [5.112, 7.089, 3.304], [4.587, 0.095, 1.693], [0.559, 6.894, 0.361], [1.843, 5.737, 4.182], [9.178, 9.599, 1.219], [1.534, 10.461, 5.608], [0.164, 6.349, 7.927], [9.234, 3.03, 4.478], [6.251, 8.535, 6.715], [4.518, 9.682, 8.383], [6.603, 0.37, 5.825], [2.821, 8.54, 3.207], [9.88, 1.363, 0.883], [10.538, 3.926, 1.955], [4.663, 3.721, 8.257], [4.906, 2.905, 0.681], [9.77, 9.598, 3.75], [7.573, 3.052, 1.611], [7.115, 4.997, 4.01], [7.954, 5.73, 7.131], [8.173, 0.808, 3.272], [2.407, 1.948, 7.962], [10.489, 6.997, 2.746], [3.164, 6.843, 9.068], [1.687, 9.678, 8.158]], "Sn": [[6.381, 10.459, 7.67], [7.821, 9.61, 2.796], [1.139, 6.078, 6.097], [7.551, 7.65, 7.914], [3.385, 3.355, 6.691], [9.731, 7.751, 4.567], [8.488, 4.573, 5.532], [9.302, 2.433, 2.565], [6.886, 6.481, 2.55], [0.419, 2.343, 7.353], [9.306, 5.152, 8.597], [4.725, 8.847, 2.356], [4.913, 0.494, 4.575]]}}, "run_times": ["r²SCAN response to a field in our DFT code, 4 runs (99 atoms): 26 to 31 s each on one H100."]}